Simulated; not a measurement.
{"material": "amorphous Hf₅₀Al₂₅La₂₅ oxynitride with 11% N", "nominal_atomic_percent": {"Al": 9.4, "Hf": 18.81, "La": 9.4, "N": 6.86, "O": 55.53}, "how_its_cells_were_made": "The learned potential PET-MAD-S 1.6 cooled 6 melts of about 101 atoms (starting temperature 4200 to 4500 K) at 92 to 99 K/ps, with its pressure corrected to DFT's, to 45% of their starting temperature, and then to 300 K in a few ps. VASP, in r²SCAN+rVV10 without spin, then relaxed each glass's atoms and volume at 0 K. Springs kept the hot anions from pairing. So fast a quench leaves more disorder than a real glass has, and the composition may really crystallise or unmix.", "cell": "Number 2 of 6. One cell's values scatter about the glass's.", "atoms_in_the_cell": {"Al": 10, "Hf": 19, "La": 9, "N": 7, "O": 56}, "structure": {"method": "A learned potential's quench, last relaxed in r²SCAN+rVV10 by our DFT code.", "cubic_cell_side_angstrom": 10.915, "positions_angstrom": {"Al": [[7.38, 4.29, 8.22], [7.72, 1.22, 1.73], [5.52, 1.57, 8.87], [5.32, 4.45, 10.0], [1.13, 7.16, 9.9], [3.37, 10.55, 9.1], [10.88, 5.18, 3.69], [1.93, 6.8, 4.85], [7.59, 7.31, 6.85], [8.44, 1.73, 4.36]], "Hf": [[10.58, 7.3, 1.74], [3.06, 2.01, 0.35], [5.92, 2.33, 5.69], [5.74, 9.94, 0.1], [8.47, 1.32, 9.64], [4.71, 7.44, 3.16], [2.93, 1.25, 6.64], [2.77, 9.1, 1.04], [2.95, 5.58, 0.75], [10.32, 2.09, 7.44], [8.01, 10.76, 6.56], [10.42, 5.72, 7.13], [7.17, 6.36, 0.64], [4.81, 7.28, 9.49], [10.04, 7.93, 4.92], [7.49, 9.08, 3.44], [2.55, 3.38, 3.97], [5.21, 3.71, 2.26], [0.15, 10.78, 10.76]], "La": [[2.13, 3.94, 8.5], [7.74, 5.36, 3.9], [4.86, 9.17, 6.48], [4.62, 0.31, 3.16], [0.62, 9.52, 7.37], [0.64, 0.19, 3.46], [8.69, 8.67, 9.38], [4.55, 5.35, 6.15], [10.53, 3.32, 0.98]], "N": [[0.26, 3.85, 7.12], [0.64, 6.9, 3.55], [3.67, 1.45, 8.97], [4.75, 9.38, 9.27], [4.37, 3.56, 0.35], [2.88, 7.46, 10.28], [9.28, 10.9, 8.11]], "O": [[6.9, 4.67, 1.72], [8.45, 2.26, 0.5], [7.01, 0.73, 4.8], [7.67, 7.36, 5.09], [9.87, 5.59, 5.11], [8.7, 9.71, 4.94], [2.0, 10.29, 10.16], [4.05, 0.14, 0.62], [5.58, 9.07, 4.16], [2.92, 10.12, 7.38], [7.5, 3.16, 4.55], [9.01, 7.07, 0.33], [0.58, 9.15, 1.27], [9.27, 8.21, 2.99], [10.59, 1.69, 9.75], [5.72, 7.06, 7.43], [0.87, 1.16, 1.17], [0.88, 6.18, 0.51], [6.55, 0.65, 10.06], [6.17, 1.95, 2.18], [3.01, 7.25, 2.05], [0.75, 5.95, 8.71], [1.78, 3.66, 10.86], [3.26, 4.7, 2.52], [9.47, 7.86, 7.0], [8.33, 5.74, 7.58], [6.13, 3.17, 9.09], [5.35, 5.65, 3.85], [9.71, 5.3, 2.34], [6.4, 4.07, 6.68], [2.04, 1.57, 4.82], [2.35, 5.07, 5.11], [3.71, 3.08, 6.67], [7.09, 10.42, 1.91], [6.78, 7.38, 2.42], [3.24, 2.13, 2.35], [4.53, 0.56, 5.63], [9.13, 1.31, 2.84], [6.48, 1.11, 7.39], [4.13, 5.29, 8.86], [6.58, 8.09, 10.51], [9.46, 1.42, 5.73], [1.07, 1.01, 7.41], [0.38, 9.5, 5.08], [2.6, 10.07, 2.82], [0.86, 7.15, 6.24], [4.68, 3.08, 4.26], [0.65, 3.61, 3.27], [7.2, 9.08, 7.28], [4.77, 8.93, 1.6], [4.98, 6.12, 0.36], [0.08, 8.57, 9.55], [6.86, 5.39, 9.71], [3.57, 7.51, 4.99], [8.64, 2.98, 8.4], [9.07, 10.52, 10.83]]}}, "density": {"method": "The volume that VASP's r²SCAN+rVV10 gave after the learned potential's quench.", "known_error": "It was 4% from the measured density (root mean square) in 45 oxide glasses and dense films.", "g_per_cm3": 7.54}, "thermal_conductivity": {"method": "Calculated by the harmonic theory of Allen and Feldman, in r²SCAN+rVV10 without spin, by our plane-wave PAW DFT code. That relaxed the cell's atoms again at its volume, to 0.003 eV/Å, and found its force constants by perturbation theory, at 500 eV and Γ. They were interpolated to 4×4×4 wavevectors, with the long-ranged forces of the Born charges. A mode's diffusivity sums its couplings to the others by the heat flux, and we gave that sum's delta function a Gaussian's standard deviation of 1.1 meV, which is four spacings of the lower half of the modes. The modes have Bose–Einstein statistics, and the structure is frozen at every temperature. Anharmonicity, the long free paths of sound waves, any electrons' heat and a film's interfaces are left out.", "known_error": "It usually reads low, and it failed its check on films. For about 55 bulk oxide glasses at room temperature, it gave a median 0.8 of the measured value, and 0.65 to 1.1 for eight in ten. About a quarter of those were measured as diffusivities, which we multiplied by our own heat capacities. For 19 oxide and nitride films the median was 0.8 too, but that range was 0.5 to 1.6, and it predicted the changes between one laboratory's films no better than assuming none. In–Zn and In–Ga–Zn oxides read 0.45 to 0.75, and no oxide of Hf or Zr could be checked. Other temperatures are nearly unchecked, and the cold values can be much lower still, as Si₃N₄'s was at 100 K.", "at_300_k_w_per_m_k": 0.816, "along_x_y_and_z_at_300_k_w_per_m_k": [0.822, 0.807, 0.819], "by_temperature_w_per_m_k": {"100 K": 0.4, "150 K": 0.555, "200 K": 0.672, "250 K": 0.756, "300 K": 0.816, "400 K": 0.891, "500 K": 0.933, "600 K": 0.958}}, "dielectric_response": {"method": "Perturbation theory in r²SCAN+rVV10 by our DFT code, on a shifted 2×2×2 mesh, with the ions' part from the harmonic modes at Γ. One soft mode can dominate that part in a cell.", "known_error": "These weren't themselves checked against measurements. In 356 oxide cells both constants were a median 2% above those of a method in VASP, whose static constant erred by about 25% against measured oxides. That one was 1.6 to 1.8 times too high for five of nine films with much La or Zr, and only 0.4 to 0.6 of the four highest measured constants, those of Nb₂O₅, SrTa₂O₆, LaLuO₃ and a bismuth borate.", "electronic_dielectric_constant": 4.34, "static_dielectric_constant": 23.5, "mean_born_charges_e": {"Al": 2.87, "Hf": 4.81, "La": 4.22, "N": -2.88, "O": -2.46}}, "run_times": ["r²SCAN+rVV10 relaxation, perturbation theory with a field and Allen–Feldman sums in our DFT code (101 atoms): 792 s on 16 vCPUs (AMD EPYC)."]}